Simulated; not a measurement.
{"formula": "ZrTaFeRu", "space_group": "P4mm", "property": "electric field gradients and quadrupole couplings", "method": {"name": "r²SCAN", "program": "dft", "known_error": "In our tests on 74 crystals, none a known magnet or with a U, 83 quadrupole couplings lay typically 10% from the measured ones, but small ones can be far off, and in four salts with nearly degenerate d orbitals Fe's Mössbauer splittings were mostly 1.6 to 3 times too large."}, "notes": ["The gradients are for atoms at rest. Vzz is the tensor's principal value of largest size. A coupling is the size of eQVzz/h, for the isotope's tabulated quadrupole moment Q (Stone, IAEA, INDC(NDS)-0833, 2021).", "Spin–orbit coupling is left out, which can move the gradients at and beside Ta. In our tests it moved some heavy elements' by next to nothing, and Bi's in Bi₂Se₃ by over half.", "The gradients are those of the magnetic state, whose order, uneven filling of the orbitals or slight distortion can give a site a gradient or an asymmetry that the structure's symmetry forbids. Where it makes a site's atoms differ, the largest is given. An NQR line leaves out the hyperfine field of that order, which would split it.", "The remaining notes are on the crystal's structure and ground state.", "r²SCAN puts the magnetic metals Cr, Fe and Co too low in energy beside many of their compounds, so one that has been made can seem unstable, most of all where that element is among its competing phases.", "r²SCAN can give a metal moments that are too large, or that the real one lacks, and can choose the wrong order."], "caution": "Some of these results are doubtful; see the notes after them.", "structure": {"cell": {"a": 3.149, "c": 6.43}, "sites": [["Zr", "1a", 0, 0, 0], ["Ta", "1a", 0, 0, 0.4854], ["Fe", "1b", 0.5, 0.5, 0.2618], ["Ru", "1b", 0.5, 0.5, 0.7294]], "relaxed_in": "r²SCAN", "starting_structure": "a calculated one from the Alexandria database"}, "values": {"sites": {"Zr": {"Vzz_1e21_V_per_m2": -1.69, "asymmetry": 0.0, "isotope": "91Zr", "quadrupole_coupling_size_MHz": 7.18, "highest_NQR_line_MHz": 2.16}, "Ta": {"Vzz_1e21_V_per_m2": 1.11, "asymmetry": 0.0, "isotope": "181Ta", "quadrupole_coupling_size_MHz": 85.0, "highest_NQR_line_MHz": 18.2}, "Fe": {"Vzz_1e21_V_per_m2": 1.56, "asymmetry": 0.0}, "Ru": {"Vzz_1e21_V_per_m2": 0.62, "asymmetry": 0.0, "Vzz_axis": "along c (towards a neighbouring Fe)", "isotope": "101Ru", "quadrupole_coupling_size_MHz": 6.89, "highest_NQR_line_MHz": 2.07}}}, "ground_state": {"method": "r²SCAN", "program": "dft", "energy_above_hull_meV_per_atom": 87, "magnetic_order": "ferromagnetic"}, "notes_on_the_results": {"notes": ["By Löwdin's projections, Ru's d orbitals hold 7.39 electrons, and dxy + dx²−y² − (dxz + dyz)/2 − dz² is +0.01, with z along the axis of Vzz. These counts move charge from anions to cations, so they compare only between sites with like neighbours, and to about 0.03 electron. A positive imbalance makes Vzz more positive, but uneven p orbitals, which aren't counted, often outweigh it.", "At Zr, Ta and Fe, a coarser mesh of k-points may change the gradient by up to a quarter, or by 0.04 × 10²¹ V/m² where it is small."]}, "run_times": {"this_property": ["r²SCAN single point with electric field gradients, 2 runs (4 atoms, spin-polarised): 46 s (5,832 k-points) and 92 s (15,000 k-points) on 16 vCPUs (AMD EPYC).", "r²SCAN single point (4 atoms, 3,600 k-points, spin-polarised): 1.8 min on 4 vCPUs (AMD EPYC).", "Together these used 44 vCPU-minutes."]}}